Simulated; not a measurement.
{"formula": "V2O(PO4)2", "space_group": "Pnma", "property": "magnetic ground state among collinear orders", "method": {"name": "r²SCAN+U (U = 1 eV on V)", "program": "dft", "known_error": "On oxides and halides with a U in our tests, it told rightly whether a magnet has a net moment or is an antiferromagnet in 158 of 184, missed measured ordered moments by 0.3 μB on average, and gave an order to 10 of 11 that really have none. Its competing phases and elements may have used any of our builds. Put on one zero, their energies agreed within 0.13 meV per atom in nine of ten, but about one magnetic run in fifty ended in another state."}, "notes": ["The moments are spins alone, and a site's is that within a sphere whose radius is about 0.4 of its atom's shortest bond.", "A label such as V1 counts that element's sites, in the structure's order.", "A U can give moments to a compound with one d electron that really has none, as it does the metal SrVO₃, and VO₂, whose ions really pair."], "caution": "Some of these results are doubtful; see the notes after them.", "structure": {"cell": {"a": 13.864, "b": 6.162, "c": 7.637}, "sites": [["V", "4a", 0, 0, 0], ["V", "4c", 0.1284, 0.25, 0.3483], ["P", "4c", 0.3084, 0.25, 0.405], ["P", "4c", 0.4404, 0.25, 0.8548], ["O", "4c", 0.0127, 0.25, 0.5011], ["O", "4c", 0.0437, 0.25, 0.1379], ["O", "4c", 0.224, 0.25, 0.536], ["O", "4c", 0.252, 0.25, 0.2303], ["O", "4c", 0.4899, 0.25, 0.6685], ["O", "8d", 0.1241, 0.5498, 0.3542], ["O", "8d", 0.1266, 0.5492, 0.9264]], "relaxed_in": "r²SCAN+U (U = 1 eV on V)", "starting_structure": "a calculated one from the Alexandria database"}, "values": {"magnetic_order": "ferromagnetic", "kind_of_order_is_decided_in_this_method": true, "net_moment_μB_per_formula_unit": 2.0, "magnetisation_T": 0.14, "site_moments_μB": {"V1": 0.89, "V2": 0.78, "O2": -0.04, "O7": -0.03}, "list_of_orders": [{"order": "parallel spins", "energy_meV_per_magnetic_atom": 0}, {"order": "spins opposed in none of the V1–V1 pairs at 3.08 Å, none of the V1–V2 pairs at 3.55 Å, none of the V2–V2 pairs at 5.25 Å and half of the V1–V2 pairs at 5.50 Å", "energy_meV_per_magnetic_atom": 0.6}, {"order": "spins opposed in none of the V1–V1 pairs at 3.08 Å, none of the V1–V2 pairs at 3.55 Å, all of the V2–V2 pairs at 5.25 Å and 3/4 of the V1–V2 pairs at 5.50 Å", "energy_meV_per_magnetic_atom": 1.1}, {"order": "spins opposed in all of the V1–V1 pairs at 3.08 Å, half of the V1–V2 pairs at 3.55 Å, none of the V2–V2 pairs at 5.25 Å and half of the V1–V2 pairs at 5.50 Å", "energy_meV_per_magnetic_atom": 17.5}]}, "ground_state": {"method": "r²SCAN+U", "program": "dft", "energy_above_hull_meV_per_atom": 64}, "notes_on_the_results": {"notes": ["By their coarse meshes of k-points, the list's energies can be several meV off.", "Another structure of this formula, one from the Materials Project in space group Pbcn, lies 57 meV per atom below the crystal.", "This is the lowest state found from 33 collinear starts. The list's distances and energies, per V, are from rougher runs with fewer k-points, on the structure relaxed from parallel spins. With the full k-points, and relaxed only where that promised a gain, the best other state lies 0.6 meV per V higher. The list leaves out further states, from +5.5 up.", "The electrons with a U may settle in several states, and this is the lowest that a search found in this cell."]}}